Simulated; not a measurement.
{"material": "amorphous SiO₂/largely crystalline HfO₂ with an oxide layer of 75% Zr and 25% Ge", "family": "dipole layers between amorphous silica and largely crystalline hafnia", "design": {"dopant": "Zr", "codopant": "Ge", "share": 25}, "added_cations_1e14_per_cm2": {"Ge": 1.81, "Zr": 5.44}, "method": "Learned potentials made this structure. NEP89 quenched the two films, and PET-MAD relaxed them, and then, with every mass set to 25 u, melted the middle of the stack at 5000 K, held it at 3200 K for 4.5 ps, cooled it to 1400 K in 9 ps and then to 100 K, and relaxed it. r²SCAN at 500 eV (PAW, Γ point, dipole correction) then relaxed it for up to 12 steps, towards 0.12 eV/Å. Atoms tagged 0 stayed where the potentials put them, and those tagged 2 moved as one body. The undoped stacks' and crystalline oxides' values were calculated beforehand in the DFT code, with the same PAW files. A threshold shift is the vacuum step of a blank, which is the same stack with a layer of HfO₂, less this stack's.", "check_against_measurements": "This method missed its check: for six elements, differences between mean shifts were 0.32 V off, where 0.25 was allowed and predicting no change gives 0.44. That supports a large change's direction, and not its size. The other quantities are unchecked. No measured shift was compared for Ge. No measured shift was compared for Zr.", "limits": "There is no silicon channel, gate metal or fixed charge, and the layer was put at the interface by hand. The potentials have no explicit long-range electrostatics. PET-MAD's energies favour large dipoles more than r²SCAN's do, so it probably exaggerates differences between layers. The slab's free faces can set its gap. The melt's height is fixed by an assumed volume for each oxide, which the added thickness mostly repeats.", "note": "This is one small glass. Its step scatters from glass to glass by 0.6 to 1.2 V, depending on the layer, so only the mean of many is a prediction. A state's shares are as the DFT code divides it among the atoms, and another division would give other shares.", "zero_of_the_shifts": "The blank only adds HfO₂ to HfO₂, which should shift nothing, yet its vacuum step lies 0.26 ± 0.05 V from that of the stack with no layer, for an unknown cause. So the zero of these shifts is unsure by about that much, and those from the blank were mostly more negative than the measured ones. This layer's mean shift is negative from the blank and positive from the stack with no layer, so the calculation doesn't show which way it moves a threshold.", "threshold_shift_of_all_cells_V": {"mean": -0.097, "standard_error": 0.07, "cells": 127, "mean_from_the_stack_with_no_layer": 0.168}, "r2SCAN": {"vacuum_step_hafnia_less_silica_eV": -1.039, "slab_gap_eV": 3.933, "highest_filled_state_shares": {"O": 0.96, "Si": 0.0, "Hf": 0.04, "Zr": 0.0, "Ge": 0.0}, "lowest_empty_state_shares": {"O": 0.4, "Si": 0.0, "Hf": 0.18, "Zr": 0.35, "Ge": 0.07}, "threshold_shift_V": -0.819, "largest_force_left_eV_per_angstrom": 0.114, "dopants": {"Ge": {"effective_coordination_number": 4.42, "oxygen_bond_angstrom": 1.786, "share_of_its_oxygens_on_Si": 0.11, "share_of_its_oxygens_on_Hf": 0.78}, "Zr": {"effective_coordination_number": 4.99, "oxygen_bond_angstrom": 2.069, "share_of_its_oxygens_on_Si": 0.26, "share_of_its_oxygens_on_Hf": 0.74}}, "Si_O_Si_bridges": 43, "oxygens_on_one_Si": 10, "O_O_bonds": 0}, "structure_from_the_learned_potentials": {"cell_angstrom": [10.5, 10.5, 29.0], "elements": "O O Si O Si O O O O O Si Si O O O O O O O Si O O Si O O O O O Si O O O O Si O Si O Si O O Si O O O Si O O O Si O Si Si Si Si Si O O O O O O O O O Si Si Si Si O Si O Si Hf O O O Hf Hf O O O O O O Hf Hf O O O O O O O O O O O O O O O Hf Hf O O Hf Hf O O Hf Hf O O O Hf O O Hf Hf Hf O Hf O O O O O Hf O O Hf Hf O Hf O O O O Hf Hf O O Hf Hf O Zr O O Zr O O Zr Ge O O O Zr O O O O O O Zr O O Ge Zr", "tags": "000100110111100000111011001101010000010101100100101111111100111110000000112212212121222121111221222222112111122221221122112121122211211112121112111111111111111111111111", "positions_angstrom": [[3.497, 2.172, 6.175], [4.709, 10.22, 8.502], [0.591, 2.062, 8.537], [7.465, 2.574, 9.182], [2.102, 1.363, 6.185], [1.678, 7.81, 5.077], [0.878, 2.168, 10.139], [2.966, 3.59, 11.374], [9.574, 1.588, 8.193], [8.574, 0.522, 10.467], [6.88, 3.987, 9.63], [9.362, 5.148, 11.301], [5.511, 3.798, 10.46], [1.025, 2.388, 5.52], [9.637, 4.157, 6.268], [4.038, 8.484, 5.729], [7.383, 0.137, 8.144], [5.687, 0.768, 6.335], [4.734, 7.718, 10.719], [4.216, 4.573, 10.995], [10.193, 5.976, 10.162], [10.448, 8.305, 8.81], [4.558, 1.026, 9.487], [7.977, 4.664, 10.608], [1.365, 6.654, 7.458], [8.922, 6.267, 7.889], [8.21, 7.606, 10.143], [2.309, 7.821, 9.738], [2.509, 8.99, 5.835], [2.468, 8.019, 17.678], [2.26, 10.498, 5.31], [3.147, 1.152, 10.262], [4.19, 7.248, 8.106], [8.236, 1.189, 9.012], [9.948, 6.637, 5.542], [6.011, 10.142, 7.476], [7.526, 5.428, 5.848], [3.746, 7.091, 9.622], [5.747, 3.474, 6.25], [4.628, 4.24, 15.063], [4.978, 2.168, 6.79], [1.775, 5.902, 13.041], [10.233, 4.03, 12.01], [4.911, 2.234, 8.433], [9.001, 5.64, 6.397], [0.088, 9.683, 17.559], [5.216, 6.1, 6.21], [1.629, 1.094, 7.734], [8.458, 0.098, 12.02], [0.963, 3.523, 7.897], [5.069, 7.135, 12.206], [9.443, 7.06, 9.196], [5.57, 0.947, 12.329], [2.186, 2.141, 11.118], [8.105, 7.605, 11.771], [3.595, 5.507, 9.844], [6.968, 0.198, 12.635], [1.832, 1.893, 12.699], [6.573, 4.87, 8.303], [2.074, 9.091, 7.388], [0.424, 5.667, 17.344], [5.62, 0.999, 10.695], [9.523, 0.712, 13.029], [4.265, 0.204, 12.879], [3.516, 9.055, 16.993], [6.244, 4.941, 6.696], [4.938, 7.596, 6.738], [1.471, 7.997, 8.383], [6.199, 8.6, 7.01], [1.042, 6.544, 5.859], [1.518, 5.007, 5.575], [0.704, 3.779, 6.295], [0.025, 3.873, 16.579], [6.921, 2.784, 18.754], [6.449, 6.504, 22.108], [9.949, 3.981, 21.918], [6.303, 9.856, 19.602], [8.199, 5.389, 22.4], [8.194, 9.268, 23.854], [9.808, 4.002, 18.796], [6.449, 3.98, 21.916], [3.374, 10.395, 17.908], [2.948, 6.503, 22.109], [8.801, 7.116, 16.692], [4.698, 5.39, 22.4], [1.197, 0.141, 22.386], [8.202, 6.829, 23.92], [5.133, 8.313, 19.788], [9.948, 1.26, 22.1], [10.149, 7.574, 19.002], [8.145, 5.82, 20.287], [8.504, 4.553, 16.679], [6.619, 6.852, 15.414], [4.696, 9.269, 23.857], [4.698, 6.828, 23.923], [8.393, 9.513, 15.437], [6.446, 9.232, 21.904], [4.696, 4.015, 23.869], [9.948, 6.506, 22.098], [4.696, 1.573, 23.914], [9.949, 9.235, 21.902], [6.449, 7.978, 23.49], [2.689, 0.374, 14.067], [4.722, 0.478, 20.264], [2.948, 9.23, 21.903], [5.349, 4.002, 18.92], [10.202, 2.6, 20.086], [6.534, 5.66, 18.2], [2.969, 6.543, 15.574], [1.197, 5.389, 22.398], [9.949, 7.977, 23.485], [1.199, 4.015, 23.87], [1.198, 1.572, 23.916], [8.907, 6.319, 12.43], [2.948, 7.978, 23.491], [2.947, 1.256, 22.098], [1.396, 2.197, 17.404], [7.588, 1.755, 17.255], [9.948, 2.722, 23.498], [6.448, 2.722, 23.496], [1.179, 10.407, 20.199], [8.354, 5.683, 15.054], [8.197, 4.015, 23.872], [6.819, 10.448, 17.671], [2.946, 3.979, 21.915], [4.895, 5.367, 20.278], [3.939, 2.543, 18.538], [4.696, 0.14, 22.384], [1.193, 6.828, 23.92], [6.448, 1.256, 22.102], [8.899, 5.851, 18.408], [2.942, 1.027, 19.505], [8.198, 1.573, 23.918], [0.642, 7.641, 17.122], [8.178, 10.355, 20.308], [7.483, 8.181, 18.729], [1.547, 2.495, 20.098], [1.197, 9.268, 23.856], [7.22, 8.466, 16.649], [8.198, 0.143, 22.385], [4.185, 4.766, 17.461], [9.688, 1.139, 18.729], [6.321, 6.782, 19.89], [2.948, 2.722, 23.494], [1.749, 3.738, 15.402], [1.16, 4.139, 13.411], [4.177, 7.755, 13.356], [3.067, 9.33, 15.43], [9.959, 9.53, 19.627], [6.436, 2.279, 15.799], [5.614, 2.447, 12.967], [4.754, 6.153, 16.114], [0.226, 0.891, 17.03], [7.241, 4.416, 14.097], [9.441, 2.013, 16.384], [3.644, 1.581, 15.34], [2.266, 7.602, 14.016], [1.457, 9.386, 13.269], [10.116, 4.696, 14.68], [0.409, 7.896, 15.122], [5.001, 8.28, 16.871], [0.78, 0.466, 15.332], [6.635, 7.497, 12.389], [10.075, 9.709, 14.29], [8.846, 8.965, 12.292], [4.758, 5.52, 12.197], [5.975, 3.292, 14.439], [3.284, 3.019, 16.518]]}, "structure_after_r2SCAN": {"cell_angstrom": [10.5, 10.5, 29.0], "elements": "O O Si O Si O O O O O Si Si O O O O O O O Si O O Si O O O O O Si O O O O Si O Si O Si O O Si O O O Si O O O Si O Si Si Si Si Si O O O O O O O O O Si Si Si Si O Si O Si Hf O O O Hf Hf O O O O O O Hf Hf O O O O O O O O O O O O O O O Hf Hf O O Hf Hf O O Hf Hf O O O Hf O O Hf Hf Hf O Hf O O O O O Hf O O Hf Hf O Hf O O O O Hf Hf O O Hf Hf O Zr O O Zr O O Zr Ge O O O Zr O O O O O O Zr O O Ge Zr", "tags": "000100110111100000111011001101010000010101100100101111111100111110000000112212212121222121111221222222112111122221221122112121122211211112121112111111111111111111111111", "positions_angstrom": [[3.497, 2.172, 6.175], [4.709, 10.22, 8.502], [0.591, 2.062, 8.537], [7.476, 2.575, 9.198], [2.102, 1.363, 6.185], [1.678, 7.81, 5.077], [0.906, 2.154, 10.126], [2.974, 3.59, 11.372], [9.574, 1.588, 8.193], [8.608, 0.499, 10.44], [6.884, 3.989, 9.629], [9.395, 5.129, 11.259], [5.504, 3.793, 10.435], [1.025, 2.388, 5.52], [9.637, 4.157, 6.268], [4.038, 8.484, 5.729], [7.383, 0.137, 8.144], [5.687, 0.768, 6.335], [4.77, 7.706, 10.682], [4.222, 4.581, 10.981], [10.217, 5.969, 10.127], [10.448, 8.305, 8.81], [4.592, 1.021, 9.479], [7.98, 4.685, 10.595], [1.365, 6.654, 7.458], [8.922, 6.267, 7.889], [8.224, 7.598, 10.117], [2.313, 7.827, 9.736], [2.509, 8.99, 5.835], [2.603, 7.944, 17.573], [2.26, 10.498, 5.31], [3.194, 1.152, 10.259], [4.19, 7.248, 8.106], [8.236, 1.189, 9.012], [9.948, 6.637, 5.542], [6.011, 10.142, 7.476], [7.526, 5.428, 5.848], [3.745, 7.09, 9.616], [5.747, 3.474, 6.25], [4.772, 4.19, 14.971], [4.978, 2.168, 6.79], [1.856, 5.889, 12.887], [10.277, 4.001, 11.924], [4.911, 2.234, 8.433], [9.001, 5.64, 6.397], [0.269, 9.605, 17.393], [5.216, 6.1, 6.21], [1.629, 1.094, 7.734], [8.519, 0.084, 11.994], [0.963, 3.523, 7.897], [5.128, 7.133, 12.164], [9.457, 7.057, 9.18], [5.635, 0.902, 12.269], [2.217, 2.124, 11.093], [8.158, 7.595, 11.739], [3.577, 5.509, 9.841], [7.038, 0.184, 12.619], [1.883, 1.852, 12.66], [6.573, 4.87, 8.303], [2.074, 9.091, 7.388], [0.559, 5.578, 17.184], [5.695, 0.96, 10.64], [9.612, 0.701, 12.963], [4.342, 0.127, 12.782], [3.636, 8.986, 16.878], [6.244, 4.941, 6.696], [4.938, 7.596, 6.738], [1.471, 7.997, 8.383], [6.199, 8.6, 7.01], [1.042, 6.544, 5.859], [1.518, 5.007, 5.575], [0.704, 3.779, 6.295], [0.143, 3.796, 16.412], [7.058, 2.683, 18.544], [6.661, 6.376, 21.932], [10.161, 3.853, 21.742], [6.481, 9.734, 19.451], [8.411, 5.261, 22.224], [8.407, 9.14, 23.678], [9.96, 3.906, 18.629], [6.661, 3.852, 21.74], [3.534, 10.33, 17.778], [3.161, 6.375, 21.934], [8.947, 7.039, 16.518], [4.91, 5.262, 22.224], [1.409, 0.013, 22.21], [8.414, 6.701, 23.744], [5.304, 8.198, 19.66], [10.16, 1.132, 21.924], [10.294, 7.494, 18.823], [8.334, 5.722, 20.115], [8.636, 4.475, 16.518], [6.724, 6.76, 15.291], [4.908, 9.141, 23.682], [4.911, 6.7, 23.747], [8.525, 9.467, 15.323], [6.658, 9.104, 21.729], [4.909, 3.887, 23.693], [10.161, 6.378, 21.922], [4.909, 1.445, 23.739], [10.161, 9.107, 21.727], [6.662, 7.85, 23.315], [2.792, 0.334, 13.996], [4.935, 0.391, 20.096], [3.161, 9.102, 21.728], [5.497, 3.918, 18.728], [10.377, 2.52, 19.928], [6.678, 5.562, 18.034], [3.039, 6.484, 15.442], [1.41, 5.261, 22.223], [10.161, 7.849, 23.309], [1.411, 3.887, 23.695], [1.41, 1.444, 23.741], [8.967, 6.31, 12.398], [3.161, 7.85, 23.315], [3.16, 1.128, 21.923], [1.525, 2.165, 17.249], [7.723, 1.628, 17.077], [10.161, 2.594, 23.322], [6.66, 2.594, 23.32], [1.388, 10.316, 20.031], [8.463, 5.617, 14.906], [8.409, 3.887, 23.697], [6.953, 10.33, 17.521], [3.159, 3.851, 21.739], [5.079, 5.241, 20.12], [4.09, 2.458, 18.366], [4.909, 0.012, 22.208], [1.406, 6.7, 23.744], [6.66, 1.128, 21.926], [9.048, 5.756, 18.236], [3.14, 0.952, 19.387], [8.41, 1.445, 23.743], [0.792, 7.546, 16.97], [8.374, 10.227, 20.134], [7.63, 8.059, 18.56], [1.716, 2.416, 19.941], [1.409, 9.14, 23.681], [7.359, 8.376, 16.506], [8.41, 0.015, 22.209], [4.27, 4.727, 17.341], [9.864, 1.045, 18.576], [6.49, 6.666, 19.74], [3.16, 2.594, 23.318], [1.873, 3.684, 15.226], [1.269, 4.105, 13.275], [4.272, 7.771, 13.322], [3.139, 9.279, 15.334], [10.159, 9.438, 19.464], [6.594, 2.186, 15.618], [5.635, 2.414, 12.863], [4.835, 6.116, 15.991], [0.368, 0.838, 16.913], [7.372, 4.335, 13.93], [9.568, 1.931, 16.237], [3.791, 1.542, 15.221], [2.339, 7.557, 13.886], [1.562, 9.359, 13.15], [10.236, 4.662, 14.539], [0.515, 7.848, 14.977], [5.111, 8.212, 16.724], [0.919, 0.438, 15.21], [6.692, 7.485, 12.341], [10.205, 9.684, 14.19], [8.907, 8.951, 12.244], [4.8, 5.522, 12.167], [6.094, 3.242, 14.316], [3.389, 2.98, 16.388]]}, "run_times": ["melt and quench of 2 cells with the learned potential PET-MAD, 64 runs (168 atoms): 2,061 to 4,903 s each on 4 vCPUs (AMD EPYC, Intel Xeon).", "r²SCAN relaxation, 128 runs (168 atoms): 101 to 600 s each on 16 vCPUs (AMD EPYC, Intel Xeon).", "HSE06 single point, 4 runs (168 atoms): 434 to 776 s each on 16 vCPUs (AMD EPYC, Intel Xeon)."]}